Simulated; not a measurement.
{"formula": "Tl6SeO12", "space_group": "R-3", "property": "Bader charges", "method": {"name": "r²SCAN, with Bader's analysis of the density", "program": "our DFT code", "known_error": "In our tests on over 100 crystals, our DFT code's and VASP's mean charges of an element differed by 0.01 e in the median, and by about 0.3 e at most, in perchlorates, where our DFT code's match a calculation with all the electrons."}, "notes": ["Sites are numbered by element in the order of the structure's list, and are given only where an element's atoms differ by 0.05 e or more.", "A Bader charge is not an oxidation state: in a salt it's usually smaller, and in an alloy it also counts how the atoms share the space.", "Our own script averages the atoms' charges, and gives any maximum of the density on a bond between two like atoms of a non-metal or metalloid to those atoms.", "Electrons between the atoms, as in an electride, count as an atom's unless the density has a maximum there.", "The values leave out spin–orbit coupling.", "The remaining notes are on the crystal's structure and ground state.", "The ground state's two gaps alone don't show whether spin–orbit coupling has inverted the bands."], "caution": "The crystal's structure or ground state is in some doubt; see the notes after the results.", "values": {"mean_charges_e": {"Tl": 1.67, "Se": 2.8, "O": -1.07}, "charges_of_unlike_sites_e": {"O1": -1.03, "O2": -1.1}, "mean_basin_volumes_Å3": {"Tl": 15.7, "Se": 6.7, "O": 12.6}}, "structure": {"cell": {"a": 9.577, "c": 9.526}, "sites": [["Tl", "18f", 0.0492, 0.262, 0.6532], ["Se", "3a", 0, 0, 0], ["O", "18f", 0.0243, 0.2268, 0.4012], ["O", "18f", 0.0446, 0.1763, 0.893]], "relaxed_in": "r²SCAN", "starting_structure": "a calculated one from the Alexandria database"}, "ground_state": {"method": "r²SCAN", "program": "our DFT code", "energy_above_hull_meV_per_atom": 13, "magnetic_order": "none"}, "notes_on_the_results": {"notes": ["The remaining notes are on the crystal's structure and ground state.", "The ground state's bands, in r²SCAN, touch or overlap only slightly, and that functional can close a real gap."]}, "run_times": {"this_property": ["Our DFT code, r²SCAN single point with Bader charges (19 atoms, 432 k-points): 18 s on 16 vCPUs (Intel Xeon)."]}}